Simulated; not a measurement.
{"formula": "C14H15O22S4Sc3", "space_group": "P-1", "property": "band gap under pressure", "method": {"name": "r²SCAN+rVV10, from cells of slightly less and more volume with the shape and atoms relaxed, at 0 K", "program": "dft", "known_error": "In our tests of r²SCAN on nine mostly stiff crystals without moments, the gap's dE/d ln V was on average 1.0 eV from the measured one and its dE/dP 7 meV per GPa, though a soft crystal's error per GPa can be many times that."}, "notes": ["Its molecules, chains or layers are only weakly bound to one another, so the modulus, and any slope per GPa, is rough.", "The remaining notes are on the crystal's structure and ground state.", "The gap in r²SCAN+rVV10 is typically 20 to 30% too narrow, by our tests."], "values": {"gap_slope_with_pressure_meV_per_GPa": -42.3, "gap_slope_with_log_volume_eV": 1.23, "least_direct_gap_slope_with_log_volume_eV": 1.22, "hydrostatic_bulk_modulus_GPa": 29.1}, "structure": {"cell": {"a": 7.384, "b": 9.182, "c": 9.662, "alpha": 100.47, "beta": 97.7, "gamma": 105.63}, "sites": [["Sc", "1a", 0, 0, 0], ["Sc", "2i", 0.0518, 0.3914, 0.2363], ["H", "1c", 0, 0.5, 0], ["H", "2i", 0.1231, 0.4231, 0.8749], ["H", "2i", 0.1764, 0.7837, 0.9921], ["H", "2i", 0.1875, 0.8241, 0.3453], ["H", "2i", 0.2576, 0.2719, 0.6105], ["H", "2i", 0.4269, 0.4953, 0.1573], ["H", "2i", 0.3994, 0.9179, 0.7999], ["H", "2i", 0.4252, 0.4119, 0.2871], ["C", "2i", 0.1466, 0.1065, 0.3367], ["C", "2i", 0.2218, 0.055, 0.4645], ["C", "2i", 0.2332, 0.9042, 0.4496], ["C", "2i", 0.2721, 0.1563, 0.5996], ["C", "2i", 0.2963, 0.8573, 0.5712], ["C", "2i", 0.3383, 0.1066, 0.7183], ["C", "2i", 0.3528, 0.9573, 0.7058], ["O", "2i", 0.011, 0.4594, 0.877], ["O", "2i", 0.0657, 0.7953, 0.9328], ["O", "2i", 0.1114, 0.2347, 0.3583], ["O", "2i", 0.1211, 0.0177, 0.2147], ["O", "2i", 0.1606, 0.5749, 0.428], ["O", "2i", 0.2098, 0.6244, 0.6887], ["O", "2i", 0.2718, 0.133, 0.9742], ["O", "2i", 0.3433, 0.4367, 0.2113], ["O", "2i", 0.3485, 0.3685, 0.8807], ["O", "2i", 0.4037, 0.7483, 0.0519], ["O", "2i", 0.4818, 0.6512, 0.5735], ["S", "2i", 0.2891, 0.6626, 0.5631], ["S", "2i", 0.3956, 0.2263, 0.8935]], "relaxed_in": "r²SCAN+rVV10", "starting_structure": "a measured one from the Crystallography Open Database"}, "ground_state": {"method": "r²SCAN+rVV10", "program": "dft", "energy_above_hull_meV_per_atom": 128, "band_gap_eV": 3.75, "magnetic_order": "none"}, "notes_on_the_results": {"notes": ["With 2% less and more volume (steps of 0.02 in ln V), and the shape and atoms relaxed, the pressure changes by +0.62 and −0.54 GPa, which is a bulk modulus of 29.1 GPa. Each 1% of volume changes a by 0.44%, b by 0.26% and c by 0.26%, and the angles too.", "The r²SCAN+rVV10 gap changes by −24 meV when squeezed and by +25 meV when stretched, so dE/d ln V is 1.23 eV and dE/dP is −42.3 meV per GPa.", "The least direct gap changes by −24 meV when squeezed and by +25 meV when stretched, so its dE/d ln V is 1.22 eV and its dE/dP is −42.0 meV per GPa."]}, "run_times": {"this_property": ["r²SCAN+rVV10 relaxation in a fixed cell, 9 runs (58 atoms, 72 k-points): from 27 s (1 step) to 2.0 min (9 steps) on 16 vCPUs (AMD EPYC), summing to 11 min.", "r²SCAN+rVV10 single point with band energies, 3 runs (58 atoms, bands at 66 k-points): from 23 s (18 k-points) to 89 s (16 k-points) on 16 vCPUs, summing to 2.3 min.", "Together these used 3.7 vCPU-hours."]}}